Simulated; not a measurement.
{"formula": "Ga3AlAs4", "space_group": "P-43m", "property": "core-level binding energy in X-ray photoemission", "of": {"line": "Ga 2p3/2"}, "method": {"name": "HSE06 without the valence electrons' spin–orbit coupling, with a core electron taken out of one atom in a supercell of 32 atoms, and the valence electrons relaxed (ΔSCF)", "program": "dft", "known_error": "In our tests without moments, this calculation in HSE06 put 15 measured lines of elements past Ti too low by 0.4 to 2.8 eV, so only differences between one element's crystals should be set against measurements."}, "notes": ["The hole leaves the supercell charged. The DFT code adds 0.22 eV for its periodic images, with the electrons' permittivity of 10.6 that it gives in r²SCAN.", "Counted from the valence band's top, an energy tells as much of that top as of the atom's charge, and a spectrum that is counted from the Fermi level would lie higher.", "The energies are the calculation's own, with no measured line to set their scale. In the supercell, the DFT code's search for a lower state of the electrons was off. Satellites, vibrations and surfaces are left out.", "The remaining notes are on the crystal's structure and ground state.", "The gap in r²SCAN is typically 20 to 30% too narrow, by our tests."], "values": {"binding_energy_from_the_valence_band_top_eV": 1113.64, "counted_from": "the valence band's top"}, "structure": {"cell": {"a": 5.671}, "sites": [["Ga", "3c", 0, 0.5, 0.5], ["Al", "1a", 0, 0, 0], ["As", "4e", 0.2498, 0.2498, 0.2498]], "relaxed_in": "r²SCAN", "starting_structure": "an ordered model of a disordered alloy, made by putting other elements into a structure from the Materials Project or the Crystallography Open Database and relaxing it with the learned potential PET-OMat"}, "ground_state": {"method": "r²SCAN", "program": "dft", "energy_above_hull_meV_per_atom": 3, "magnetic_order": "none"}, "notes_on_the_results": {"notes": ["The same calculation in plain r²SCAN gives 1119.25 eV. Part of that difference is the core's own, and alike in all of the element's crystals."]}, "run_times": {"this_property": ["HSE06 single point (8 atoms, 108 k-points): 21 s on 16 vCPUs (AMD EPYC).", "r²SCAN DFPT permittivity and Born charges with their ground state (8 atoms, 5×5×5 k-mesh, 8×8×8 k-mesh for the density and further k-points of its own for the field's response): 52 s on 4 vCPUs (AMD EPYC).", "pydefect, image-charge correction: 2 s on 4 vCPUs (AMD EPYC).", "HSE06 ΔSCF core-level binding energy from a ground state and a spin-polarised core-hole run (32 atoms, 3×3×3 k-mesh): 10 min on 32 vCPUs (AMD EPYC).", "r²SCAN single point (8 atoms, 108 k-points): 7 s on 4 vCPUs (AMD EPYC).", "r²SCAN ΔSCF core-level binding energy from a ground state and a spin-polarised core-hole run (32 atoms, 3×3×3 k-mesh): 47 s on 16 vCPUs (AMD EPYC).", "Together these used 5.7 vCPU-hours."]}}